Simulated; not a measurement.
{"formula": "Pr2Fe2O3Se2", "space_group": "I4/mmm", "property": "band gap", "method": {"name": "HSE06, without phonons or spin–orbit coupling", "program": "our DFT code", "known_error": "In our tests on 44 magnetic insulators of 3d metals, HSE06 missed the measured gap, mostly an edge of absorption, by 0.7 eV on average, and was usually too wide."}, "notes": ["Whether the gap is direct is judged in the zone of the magnetic cell, which is 4 times as large as the crystal's primitive cell and folds its bands.", "Real 4f levels can lie within the gap, and absorb light below it.", "Excitations within a partly filled d shell can absorb light far below this gap.", "The remaining notes are on the crystal's structure and ground state.", "Pr is calculated as trivalent, with its 4f electrons held in the core, so their moment and levels are left out. Its PAW file is pslibrary's, regenerated with an added f projector that was set by agreement with VASP.", "Pr's filled 4f level can really lie above the anions' bands, and narrow the gap greatly. Pr₂O₃'s measured optical gap is 3.9 eV (quoted by Boust et al., arXiv:2110.00400), while in our test HSE06 gave 5.3 with Pr's 4f shell frozen.", "r²SCAN can choose the wrong magnetic order, or give one to a crystal that really has none.", "r²SCAN puts the magnetic metals Cr, Fe and Co too low in energy beside many of their compounds, so this crystal's energy above the hull may be too high."], "structure": {"cell": {"a": 4.044, "c": 18.796}, "sites": [["Pr", "4e", 0, 0, 0.1853], ["Fe", "4c", 0, 0.5, 0], ["O", "2a", 0, 0, 0], ["O", "4d", 0, 0.5, 0.25], ["Se", "4e", 0, 0, 0.404]], "relaxed_in": "r²SCAN", "starting_structure": "a calculated one from the Materials Project"}, "values": {"band_gap_eV": 2.92, "gap_type": "indirect", "least_direct_gap_eV": 3.01}, "ground_state": {"method": "r²SCAN", "program": "our DFT code", "energy_above_hull_meV_per_atom": 43, "band_gap_eV": 0.63, "magnetic_order_without_4f_moments": "antiferromagnetic"}, "repeats": [{"of": "relaxation and ground state", "report": ["VASP relaxed Pr₂Fe₂O₃Se₂ again in r²SCAN, from our DFT code's structure but with its own starting spins, with VASP's own PAW files and energies of the elements. Our DFT code's values are in brackets.", "It has space group I4/mmm, with a = 4.043 Å (4.044 Å), c = 18.759 Å (18.796 Å), and no atom shifted by more than 0.004 Å within the cell.", "Formation energy: −2.205 eV per atom (−2.186).", "Volume: 17.03 Å³ per atom (17.08).", "Gap in HSE06: 2.92 eV (2.92).", "Gap in r²SCAN: 0.65 eV (0.63).", "Net moment: 0.00 μB per formula unit (0.00).", "Largest site moment: 3.21 μB (3.20).", "Magnetism: antiferromagnetic, with no net moment. Spins are opposed in half of the Fe–Fe pairs at 2.86 Å and in half at 4.04 Å. The pairs that O bridges at over 140° are Fe–O–Fe at 4.04 Å (180°), all opposed. The moments within atomic spheres, whose radii are about 0.4 of each atom's shortest bond and so grow with it, are Fe ±3.21; Se ±0.12 and 0.00 μB. Pr's 4f moment is left out, since its 4f electrons are held in the core.", "This is the lowest state found from nine collinear starts. On the structure relaxed from parallel spins, rougher runs with fewer k-points give the states these energies in meV per Fe, by the share of Fe–Fe pairs that are opposed: this order (half at 2.86 Å, half at 4.04 Å and half at 9.38 Å), −51; half at 2.86 Å, all at 4.04 Å and none at 9.38 Å, −28; half at 2.86 Å, all at 4.04 Å and all at 9.38 Å, −28; all at 2.86 Å, none at 4.04 Å and all at 9.38 Å, −13.2; parallel, 0. With the full k-points, and relaxed only where that promised a gain, this state lies 49 meV per Fe below parallel spins. Relaxing this order promised next to no gain, so its structure is the one to which the parallel start relaxed. The list leaves out further states, from −13.1 up. In the list, the state at 0 is a metal.", "For the gap, VASP ran HSE06 on a coarse k-mesh. Its gap is corrected by the change in our DFT code's from that mesh to the ground state's, which is +0.02 eV.", "VASP holds the 4f electrons of Pr in the core too. The f projector that our DFT code uses there was set by agreement with VASP, so this repeat isn't wholly independent."], "run_times": {"this_calculation": ["The learned potential PET-OMat, finite-difference Hessian to precondition DFT's relaxation, 2 runs: 9 s (9 atoms) and 10 s (18 atoms) on 4 vCPUs.", "Our DFT code, HSE06 single point with band energies (36 atoms, 1 k-point, bands at 2 k-points, spin-polarised): 3.9 min on 16 vCPUs (AMD EPYC)."]}}], "run_times": {"this_property": ["Our DFT code, HSE06 single point with band energies (36 atoms, 12 k-points, bands at 4 k-points, spin-polarised): 13 min on 32 vCPUs (AMD EPYC)."]}}